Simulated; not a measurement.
{"formula": "CaCoSi4O10", "space_group": "Ccce", "property": "Bader charges", "method": {"name": "r²SCAN+U (U = 2.3 eV on Co), with Bader's analysis of the density", "program": "our DFT code", "known_error": "In our tests on over 100 crystals, our DFT code's and VASP's mean charges of an element differed by 0.01 e in the median, and by about 0.3 e at most, in perchlorates, where our DFT code's match a calculation with all the electrons."}, "notes": ["Sites are numbered by element in the order of the structure's list, and are given only where an element's atoms differ by 0.05 e or more.", "A Bader charge is not an oxidation state: in a salt it's usually smaller, and in an alloy it also counts how the atoms share the space.", "Our own script averages the atoms' charges, and gives any maximum of the density on a bond between two like atoms of a non-metal or metalloid to those atoms.", "The remaining notes are on the crystal's structure and ground state.", "In our tests on oxides, the gap in r²SCAN with a U missed measured ones by 0.5 eV on average, and was about as often too wide as too narrow.", "r²SCAN+U can choose the wrong magnetic order, or give one to a crystal that really has none.", "With a U, an order of the d orbitals can distort a crystal far more than it really does."], "caution": "The crystal's structure or ground state is in some doubt; see the notes after the results.", "values": {"mean_charges_e": {"Ca": 1.66, "Co": 1.42, "Si": 3.35, "O": -1.65}, "charges_of_unlike_sites_e": {"O1": -1.7, "O2": -1.7, "O3": -1.57, "O4": -1.7, "O5": -1.7, "O6": -1.57}, "mean_basin_volumes_Å3": {"Ca": 12.1, "Co": 13.7, "Si": 2.7, "O": 16.8}}, "structure": {"origin_choice": 2, "cell": {"a": 10.416, "b": 10.444, "c": 15.131}, "sites": [["Ca", "8g", 0, 0.25, 0.0003], ["Co", "8h", 0.25, 0, 0.079], ["Si", "16i", 0.0396, 0.0371, 0.3529], ["Si", "16i", 0.2122, 0.2104, 0.8529], ["O", "8e", 0.294, 0.25, 0.25], ["O", "8f", 0, 0.0399, 0.25], ["O", "16i", 0.0744, 0.0728, 0.0818], ["O", "16i", 0.1024, 0.1024, 0.8742], ["O", "16i", 0.1475, 0.1474, 0.3725], ["O", "16i", 0.1783, 0.1762, 0.5809]], "relaxed_in": "r²SCAN+U (U = 2.3 eV on Co)", "starting_structure": "a calculated one from the Materials Project"}, "ground_state": {"method": "r²SCAN+U", "program": "our DFT code", "energy_above_hull_meV_per_atom": 33, "magnetic_order": "ferromagnetic", "kind_of_order_is_decided_in_this_method": false}, "notes_on_the_results": {"notes": ["The remaining notes are on the crystal's structure and ground state.", "The crystal's structure is within 0.1 Å of space group P4/ncc.", "The crystal's relaxation began in space group P4/ncc with 64 atoms in the primitive cell, and didn't keep that symmetry.", "The magnetic order is undecided, since the lowest states are too close to rank with confidence.", "The gap depends on the order: in r²SCAN+U and on the same k-points, another state, with opposed spins and no net moment, has a gap that is 0.09 eV wider."]}, "run_times": {"this_property": ["Our DFT code, r²SCAN+U single point with Bader charges (64 atoms, 48 k-points, spin-polarised): 94 s on 16 vCPUs (AMD EPYC)."]}}